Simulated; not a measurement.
{"formula": "YMg7Cu5", "space_group": "Imm2", "property": "optical response and colour of a metal", "method": {"name": "r²SCAN", "program": "dft", "known_error": "In our tests on 21 metals, its reflectance near 633 nm missed the measured one by 4 percentage points in the median, but by 19 to 28 in copper, TiN and AuAl₂, and in an earlier test by 38 in VN."}, "notes": ["The spectrum is that of independent particles, without local fields or spin–orbit coupling. The free electrons' damping isn't calculated, but taken as 0.1 eV. The transitions between bands are smeared by 0.1 eV, and their lifetimes, which would smooth peaks and dips, are left out.", "A reflectance is a flat surface's at normal incidence, and the colour is that of its mirror reflection in daylight. They and ε are means over polarisations. The film is free-standing and has that mean ε, and the sunlight is AM1.5G. The sphere is far smaller than the wavelength, and a value for a range is a mean over photon energy.", "r²SCAN puts the filled d bands of Cu too high, so any transitions from them begin too low, in a true metal by some tenths of an eV.", "The lowest plasmon is taken as the first energy at which ε₁ rises through zero with an ε₂ under 2, or under 5 if that zero is sharp. The strongest peak of energy loss can lie far higher. Over 8 eV ε₁ often grazes zero, so the plasmon can be many eV wide, and another zero could have counted. Its energy hasn't been tested against measurement."], "structure": {"cell": {"a": 5.274, "b": 9.269, "c": 9.303}, "sites": [["Y", "2a", 0, 0, 0], ["Mg", "2a", 0, 0, 0.3257], ["Mg", "2a", 0, 0, 0.6437], ["Mg", "2b", 0, 0.5, 0.249], ["Mg", "4d", 0, 0.2967, 0.4776], ["Mg", "4d", 0, 0.3434, 0.9564], ["Cu", "2b", 0, 0.5, 0.6936], ["Cu", "8e", 0.244, 0.2411, 0.2172]], "relaxed_in": "r²SCAN", "starting_structure": "a calculated one from the Alexandria database"}, "values": {"unscreened_plasma_energy_of_free_electrons_eV": 4.11, "least_unscreened_plasma_energy_over_polarisations_eV": 3.8, "polarisation_of_plasmon_and_onset": "along a", "lowest_plasmon_eV": 11.93, "interband_onset_eV": null, "reflectance_percent": {"450 nm": 59, "550 nm": 60, "633 nm": 73, "650 nm": 75}, "permittivity_at_633_nm": {"ε1": -12, "ε2": 9.5}, "interband_ε2": {"0.5 eV": 167, "0.75 eV": 80, "1 eV": 41, "1.25 eV": 22, "1.5 eV": 15, "2 eV": 9.2, "3 eV": 10, "5 eV": 3.5}, "plasmonic_quality_−ε1/ε2_at_633_nm": 1.3, "colour_CIELAB": {"L*": 83, "a*": 6, "b*": 4, "C*": 7}, "sunlight_absorbed_by_an_opaque_piece_percent": 25, "daylight_through_a_10_nm_film_percent": 35, "width_of_hyperbolic_range_eV": 0.0, "absorption_of_a_small_sphere_in_water_um2_per_um3": {"400 to 700 nm": 21, "700 to 1350 nm": 2.6}, "mean_interband_ε2_from_800_to_2500_nm": 55}, "ground_state": {"method": "r²SCAN", "program": "dft", "energy_above_hull_meV_per_atom": 51, "magnetic_order": "none"}, "notes_on_the_results": {"notes": ["The free electrons' plasma energy is 4.11 eV (4.4 along a, 4.1 along b and 3.8 along c). The plasmon is given for light polarised along a, where the crystal conducts best. With the transitions between bands, the lowest plasmon lies at 11.93 eV, where that polarisation's ε₁ rises through zero and ε₂, with the free electrons' part, is 0.57.", "For light polarised along a, the ε₂ of the transitions between bands is already over 1 at 0.3 eV, the lowest energy that is looked at, so no onset is given. A clear window, in which it stays under 1 just above the plasmon, is looked for only where the plasmon lies under 5 eV.", "The absorption of a small sphere of it in water has no strong, clear peak between 0.5 and 5 eV, but rises to 152 μm² per μm³ by 5 eV. The sphere's plasmon needs ε₁ near −3.5 and a small ε₂."]}, "run_times": {"this_property": ["r²SCAN single point with independent-particle optics (13 atoms, 256 k-points, 128-point k-mesh for the optics, 163 bands, k·p interpolation between the k-points): 4.1 min on 4 vCPUs (Intel Xeon)."]}}